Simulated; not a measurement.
{"formula": "Rb2CuBr4", "space_group": "P4/mmm", "property": "relaxed structure and formation energy", "method": {"name": "r²SCAN+U+rVV10 (U = 3 eV on Cu)", "program": "dft", "known_error": "On oxides, oxysalts and halides of mono- and divalent Cu in our tests, each left out of the fit of its elements' energies, it missed measured formation enthalpies by 0.02 eV per atom on average. Its competing phases and elements may have used any of our builds. Put on one zero, their energies agreed within 0.13 meV per atom in nine of ten, but about one magnetic run in fifty ended in another state."}, "notes": ["A learned potential took the relaxation's first steps, and DFT finished it. No distortion of lower symmetry was looked for, except any that an order of spins or orbitals brings, so the crystal may be unstable against one.", "The hull is built from a list of measured and predicted phases of these elements, in the same method. Most of those were relaxed by a learned potential and then loosely by DFT, which in a few left the potential's cell as it was.", "The energies of the metals with a U, and of O₂, F₂ and Cl₂, each have a shift that is fitted to measured formation enthalpies.", "The formation energy is relative to bcc Rb, Cu's fitted energy and solid Br₂.", "Its gap is called direct or indirect in the zone of the magnetic cell, which is twice as large as the crystal's primitive cell and folds its bands.", "In our tests on five chlorides and bromides, the gap in r²SCAN with a U was up to 1.5 eV too narrow.", "r²SCAN+U+rVV10 can choose the wrong magnetic order, or give one to a crystal that really has none."], "caution": "Some of these results are doubtful; see the notes after them.", "values": {"formation_energy_eV_per_atom": -1.32, "energy_above_hull_meV_per_atom": 19, "band_gap_eV": 1.1, "gap_is_direct": false, "least_direct_gap_eV": 1.15, "density_g_per_cm3": 3.65, "volume_Å3_per_atom": 36.03, "magnetic_order": "antiferromagnetic", "kind_of_order_is_decided_in_this_method": true, "net_moment_μB_per_formula_unit": 0.0, "dimensions_of_bonding": 3, "is_polar": false, "nearest_neighbours_Å": {"Cu–Br": 2.43, "Rb–Br": 3.48}, "neighbours": {"Rb": "8 Br at 3.48 Å [distorted RbBr₈ cube]", "Cu": "4 Br at 2.43 Å [CuBr₄ square]", "Br": "1 Cu at 2.43 Å and 4 Rb at 3.48 Å"}, "lowest_mixture_of_other_formulas": [{"formula": "Rb3Cu2Br7", "space_group": "Ccce", "share_of_atoms": 0.857, "formation_energy_eV_per_atom": -1.231, "structure_is_by_analogy": true}, {"formula": "RbBr", "space_group": "Pm-3m", "share_of_atoms": 0.143, "formation_energy_eV_per_atom": -1.985, "structure_is_from": "the Materials Project"}], "energy_above_that_mixture_meV_per_atom": 19}, "structure": {"cell": {"a": 7.55, "c": 4.424}, "sites": [["Rb", "2e", 0, 0.5, 0.5], ["Cu", "1a", 0, 0, 0], ["Br", "4j", 0.2276, 0.2276, 0]], "relaxed_in": "r²SCAN+U+rVV10 (U = 3 eV on Cu)", "before_relaxation": {"source": "a calculated one, made by putting other elements into a structure from the Materials Project or the Crystallography Open Database and relaxing it with the learned potential PET-OMat", "space_group": "P4/mmm", "cell": {"a": 7.733, "c": 4.622}, "sites": [["Rb", "2e", 0, 0.5, 0.5], ["Cu", "1a", 0, 0, 0], ["Br", "4j", 0.2239, 0.2239, 0]]}}, "notes_on_the_results": {"notes": ["Another structure of this formula, one built by analogy in space group Cmce, lies 14 meV per atom below the crystal. That structure has a formation energy of −1.334 eV per atom and 32.5 Å³ per atom, and is listed with 14 atoms in its primitive cell. On its own mesh of k-points, that structure's gap is 0.7 eV in r²SCAN+U+rVV10 (a full calculation may find another magnetic order, and a gap that differs by about 1 eV).", "The RbBr in the mixture lies 3 meV per atom below its usual form, which is in space group Fm-3m (COD 9009737).", "The relaxed crystal is itself among the listed phases, one from Alexandria.", "Occupations of the d shells' natural orbitals, out of 1 for each spin, with U = 3 eV on Cu: Cu, majority 1.00 × 3, 0.99 × 2 and minority 1.00 × 3, 0.99, 0.59.", "The electrons with a U may settle in several states, and this is the lowest that a search found in this cell."]}, "run_times": {"relaxation_and_ground_state": ["The learned potential PET-MAD, first guess at the structure, which DFT may not use (7 atoms): 12 s on 4 vCPUs (Intel Xeon).", "r²SCAN+U+rVV10 single point, 15 runs: from 8 s (7 atoms, 48 k-points, light settings) to 25 s (7 atoms, 192 k-points, spin-polarised) on 4 vCPUs (Intel Xeon), summing to 3.6 min.", "r²SCAN+U+rVV10 search for the lowest filling of the orbitals, 2 runs (spin-polarised, light settings): 15 s (7 atoms, 8 k-points) and 32 s (14 atoms, 2×2×2 k-mesh) on 4 vCPUs (Intel Xeon).", "r²SCAN+U+rVV10 relaxation, 4 runs (spin-polarised): from 8 s (7 atoms, 160 k-points, 2 steps) to 18 s (14 atoms, 96 k-points, 5 steps) on 16 vCPUs, summing to 50 s.", "r²SCAN+U+rVV10 single point with band energies, 2 runs (14 atoms, 96 k-points, spin-polarised): 15 s (bands at 27 k-points) and 15 s (bands at 28 k-points) on 16 vCPUs (AMD EPYC).", "Together these used 40 vCPU-minutes."]}}